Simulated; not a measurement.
{"formula": "CsSO3Cl", "space_group": "P2_1/c", "property": "spin–orbit splittings at the band edges", "method": {"name": "r²SCAN with spin–orbit coupling", "program": "dft", "known_error": "In our tests on 11 semiconductors with no atom heavier than tellurium, r²SCAN's split-off energies were typically 5% under the measured ones (in Carrier and Wei, arXiv:cond-mat/0403409), while its gaps are usually too narrow, and its spin splittings have had only one test against measurement (Sakano et al., arXiv:1205.3005)."}, "notes": ["The bands, and so the gap, were made self-consistent with spin–orbit coupling, with no atom moved.", "The crystal has an inversion, which with time reversal keeps every level twofold, so no band's spins are split.", "Coordinates of k are in the reciprocal axes of the conventional cell.", "The remaining notes are on the crystal's structure and ground state.", "The gap in r²SCAN is typically 20 to 30% too narrow, by our tests."], "structure": {"cell": {"a": 8.191, "b": 8.209, "c": 8.159, "beta": 112.58}, "sites": [["Cs", "4e", 0.2365, 0.0883, 0.2218], ["S", "4e", 0.2085, 0.5578, 0.211], ["Cl", "4e", 0.4011, 0.6985, 0.4165], ["O", "4e", 0.0887, 0.6808, 0.105], ["O", "4e", 0.1387, 0.0462, 0.8123], ["O", "4e", 0.3151, 0.0255, 0.6313]], "relaxed_in": "r²SCAN", "starting_structure": "a guess, made by putting other elements into another crystal's structure, and relaxing or resizing it with learned potentials"}, "values": {"r²SCAN_gap_without_the_coupling_eV": 4.99, "r²SCAN_gap_with_the_coupling_eV": 4.99, "valence_top_at": "near k = (0.25, 0, −0.58)", "conduction_bottom_at": "Γ", "valence_spin_splitting_meV": 0, "valence_spin_splitting_coefficient_α_eV_Å": 0, "conduction_spin_splitting_meV": 0, "conduction_spin_splitting_coefficient_α_eV_Å": 0}, "ground_state": {"method": "r²SCAN", "program": "dft", "energy_above_hull_meV_per_atom": 0, "magnetic_order": "none"}, "notes_on_the_results": {"notes": ["Without the coupling, neither edge is a threefold level that lies clear of the other bands, so no split-off energy is given."]}, "run_times": {"this_property": ["r²SCAN+SOC single point with band energies (24 atoms, 3×3×3 k-mesh, with a search for the band edges over many further k-points): 24 s on 16 vCPUs (Intel Xeon)."]}}